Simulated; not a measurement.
{"step": "SiH2Cl2* → SiH2Cl* + Cl*", "covered_by": "Ir*, 30 in the cell, or 19.1 a nm²", "face": "IrSi(011)", "about": "Part of a network of reactions for the thermal atomic layer deposition of IrSi on itself. The slab was cut from the crystal at rev-vdW-DF2's lattice (a = 5.556, b = 3.295, c = 6.265 Å), and is 7.4 Å thick, with its lowest 50% of atoms held and Si outermost. In rev-vdW-DF2 it had the lowest surface energy, by only 1 to 3%, of 38 endings of 9 low-index faces that aren't polar, each in its smallest cell, at chemical potentials midway between those of the film's equilibria with its two neighbouring solids. In rev-vdW-DF2's tests of this slab with Cl, CO and an adatom, a finer k-mesh than the energies' moved an energy of adsorption by up to 0.03 eV (1.6%), and more held layers by 0.07 eV (4.1%), where the percentages are of those energies' mean size.", "method": "Plane-wave PAW DFT in our DFT code. rev-vdW-DF2 made the structures and vibrations, from starts that learned potentials proposed, and r²SCAN+rVV10, optB88-vdW and RPBE are single points on those structures. optB88-vdW is close kin to rev-vdW-DF2, so their agreement shows little. RPBE has no dispersion, so it binds large fragments too weakly, to the slab and to each other. A star marks what is adsorbed. Energies are electronic, with no zero-point energy unless they say so. PET-MAD ran with D3 dispersion. The slab is Ir48Si48, with its lowest 48 atoms held, in a cell of 1.57 nm² by 27.5 Å, with a dipole correction. Its k-mesh is 2×2 shifted for structures and 2×2 shifted for energies, which are extrapolated from a Gaussian smearing of 0.2 eV. Each energy had a search for lower electronic states. rev-vdW-DF2's also tested for a magnet, and the other methods have spin only where it found one. In a bond or a structure the slab's atoms are marked (s) and the layer's (l), and z is from the slab's highest atom under the layer alone. Atoms count as bonded within 1.22 times the sum of their covalent radii plus 0.1 Å, and hollows of different stacking aren't told apart. Wavenumbers are with the slab held still, so by the reduced mass the stretch of a bond to one of its atoms is too low, by up to about half where that atom is much the lighter. The layer is held still too, so the stretch of a heavy atom's bond to one of its light atoms can be several times too low. The layer serves as the surface. Its atoms stay near their places in the lowest arrangement found in which all touch the slab, and none of the slab's moves by over about 1.8 Å. Each energy is taken against that layer alone. Whatever the equation names is added to the whole layer. Whether such a layer would form, or last at a process's temperature, isn't tested here. Each reactant and product is at its lowest found, in a cell of its own with the whole layer. But SiH2Cl2* was sought by landing the free molecule, so a lower form may lie behind a barrier. A path may pass through such a form, and the values still count from the given one.", "the_layer_alone_in_rev-vdW-DF2": {"copies_by_their_bonds": {"Ir to 1 Si": 10, "Ir to 1 Ir and 2 Si": 6, "no bond to the slab": 4, "Ir to 1 Ir": 2, "Ir to 1 Ir and 1 Si": 2, "Ir to 2 Ir and 1 Si": 2, "Ir to 4 Ir and 2 Si": 2, "Ir to 4 Ir and 3 Si": 2}, "contacts_of_bonding_length_between_copies": {"Ir–Ir": 92}}, "search": "The learned potential PET-MAD began 36 scans and 80 guesses with the bonds half made, and refined the lowest.", "known_errors": ["Against 15 barriers of small molecules on Ru, Rh, Ir and NiAl, derived from measurements (three are those of functionals that match molecular beams, one of them RPBE), the mean absolute error was 0.41 eV (46% of the mean size) in rev-vdW-DF2, 0.50 (55%) in r²SCAN+rVV10, 0.35 (39%) in optB88-vdW and 0.16 (18%) in RPBE. On average rev-vdW-DF2 put the 7 from the gas 0.56 eV (77%) too low, the 5 splittings on the surface 0.29 eV (31%) too low and the 3 recombinations 0.28 eV (22%) too high. In rev-vdW-DF2, 29 differences between them of over 0.2 eV (0.87 on average) were 58% off, and 86% had the right sign. So rev-vdW-DF2 missed our pass mark (0.2 eV and 25%, with differences under 50% off and 85% right in sign). RPBE met it. Trends between faces are barely tested. No measured case had a halogen, a precursor or a large ligand, or was on Mo or a silicide.", "That check is of clean faces. Among spectators only two values were checked, water's binding among O on Ru and CO's barrier to burning among O on Rh (with 0.44 of a layer, against the measured 0.5), and the mean absolute error was 0.18 eV (20% of the mean size) in rev-vdW-DF2, 0.33 (37%) in r²SCAN+rVV10, 0.18 (21%) in optB88-vdW and 0.27 (30%) in RPBE. These are too few for a pass.", "A lower arrangement may exist. A fragment that is no step's reactant has seldom had such a start.", "Of 161 random states and tops on covered faces, a search twice as long from another seed found one lower by over 0.1 eV for 29 (18%), by 1.12 eV at most, and only a higher one for 25. It found one for 1 of the 2 that had none.", "In 14 random cases with no spin in the narrower cells, VASP's r²SCAN+rVV10 gave the saddles' heights over their two ends within 0.008 eV of this program's on average (1.0% of their mean size), and 0.04 eV at worst."], "outcome": "Its barrier is unknown, which doesn't show that the step is slow. DFT converged no saddle on the lowest proposed path, and gave no sound estimate of its top.", "reaction_energy_eV": {"covered": {"rev-vdW-DF2": -1.34, "r²SCAN+rVV10": -1.34, "optB88-vdW": -1.42, "RPBE": -1.11, "range": "0.31 eV, 24% of their mean size (0.08 eV without RPBE)", "signs": "agree"}}, "notes": ["SiH2Cl2* is taken as it lands from the gas, with no full bond from its Si to the slab. A form with one may be much lower, and may be the one in which it lands on another face."], "doubts": ["Some of these results are doubtful; see the notes after them."], "notes_on_the_results": {"doubts": ["SiH2Cl2* moves distant atoms of the slab or the layer by up to 0.41 Å, so its energy may include a change of the face itself.", "On PET-MAD 74 of 112 starts of SiH2Cl2* broke up, so it may split as it lands. Its state is only the lowest that stayed whole.", "In rev-vdW-DF2 2 of 5 starts of SiH2Cl* didn't stay as they were. The lowest of those became SiHCl* + H*, 0.50 eV below the given state, which may be short-lived."]}, "run_times": ["a search for a fragment's layers with the learned potential PET-MAD (132 atoms): 4,849 s on 16 vCPUs (AMD EPYC).", "anneals by molecular dynamics, and relaxations with a learned potential, and not DFT (126 atoms): 136 s on one shared H100.", "relaxations with a learned potential, and not DFT (126 atoms): 2 s on one shared H100.", "rev-vdW-DF2 relaxation of a slab in our DFT code, 4 runs (126 atoms): 438 to 928 s each on 16 vCPUs (AMD EPYC, Intel Xeon).", "rev-vdW-DF2 single point on a slab in our DFT code, with a search for lower electronic states, 3 runs (126 atoms): 56 to 1,202 s each on 16 vCPUs (AMD EPYC, Intel Xeon).", "a search for a fragment's poses with the learned potential PET-MAD (131 atoms): 860 s on 16 vCPUs (AMD EPYC).", "a search for a step's saddles with the learned potential PET-MAD (131 atoms): 5,924 s on 16 vCPUs (Intel Xeon).", "rev-vdW-DF2 search for a saddle and its ends in our DFT code, with the learned potential PET-MAD choosing the steps (131 atoms): 9,930 s on 16 vCPUs (AMD EPYC).", "r²SCAN+rVV10 single point on a slab in our DFT code, with a search for lower electronic states (126 atoms): 240 s on 16 vCPUs (AMD EPYC).", "optB88-vdW single point on a slab in our DFT code, with a search for lower electronic states (126 atoms): 52 s on 16 vCPUs (AMD EPYC).", "RPBE single point on a slab in our DFT code, with a search for lower electronic states (126 atoms): 150 s on 16 vCPUs (Intel Xeon).", "rev-vdW-DF2 relaxation of a held top in our DFT code, with the learned potential PET-MAD choosing the steps (131 atoms): 1,361 s on 16 vCPUs (Intel Xeon)."]}